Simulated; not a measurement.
{"material": "amorphous SiO₂/largely crystalline HfO₂ with an oxide layer of 50% Gd and 50% Ti", "family": "dipole layers between amorphous silica and largely crystalline hafnia", "design": {"dopant": "Gd", "codopant": "Ti", "share": 50}, "added_cations_1e14_per_cm2": {"Gd": 3.63, "Ti": 3.63}, "method": "Learned potentials made this structure. NEP89 quenched the two films, and PET-MAD relaxed them, and then, with every mass set to 25 u, melted the middle of the stack at 5000 K, held it at 3200 K for 4.5 ps, cooled it to 1400 K in 9 ps and then to 100 K, and relaxed it. r²SCAN in VASP at 420 eV (PAW, Γ point, dipole correction) then relaxed it for up to 12 steps, towards 0.12 eV/Å. Atoms tagged 0 stayed where the potentials put them, and those tagged 2 moved as one body. A threshold shift is the vacuum step of a blank, which is the same stack with a layer of HfO₂, less this stack's. The learned potential is poor for open 4f shells, so it melted Y in place of Gd, and only the DFT relaxation tells the two apart. There Gd is trivalent, with its 4f electrons held in the core, so their levels are left out of the gap. Our DFT code has no PAW file of Eu, Gd or Yb with 4f in the core, so VASP calculated these cells. The undoped ones are our DFT code's.", "check_against_measurements": "This method missed its check: for six elements, differences between mean shifts were 0.32 V off, where 0.25 was allowed and predicting no change gives 0.44. That supports a large change's direction, and not its size. The other quantities are unchecked. Measured with Gd alone, in other stacks: about −0.35 V from a cap of unknown dose, though +0.11 V without the gate's silicon overlayer (Caraveo-Frescas et al., Applied Physics Letters, 2012). Measured with Ti alone, in other stacks: about +0.25 V for 1 nm of its oxide (Maeng et al., Applied Physics Letters 96, 082905, 2010).", "limits": "There is no silicon channel, gate metal or fixed charge, and the layer was put at the interface by hand. The potentials have no explicit long-range electrostatics. PET-MAD's energies favour large dipoles more than r²SCAN's do, so it probably exaggerates differences between layers. The slab's free faces can set its gap. The melt's height is fixed by an assumed volume for each oxide, which the added thickness mostly repeats.", "note": "This is one small glass. Its step scatters from glass to glass by 0.6 to 1.2 V, depending on the layer, so only the mean of many is a prediction. A state's shares are of its weight inside VASP's PAW spheres, and another division would give other shares.", "zero_of_the_shifts": "The blank only adds HfO₂ to HfO₂, which should shift nothing, yet its vacuum step lies 0.26 ± 0.05 V from that of the stack with no layer, for an unknown cause. So the zero of these shifts is unsure by about that much, and those from the blank were mostly more negative than the measured ones.", "threshold_shift_of_all_cells_V": {"mean": -0.309, "standard_error": 0.072, "cells": 126, "mean_from_the_stack_with_no_layer": -0.04}, "r2SCAN": {"vacuum_step_hafnia_less_silica_eV": -0.285, "slab_gap_eV": 2.977, "highest_filled_state_shares": {"O": 0.94, "Si": 0.0, "Hf": 0.06, "Gd": 0.0, "Ti": 0.0}, "lowest_empty_state_shares": {"O": 0.11, "Si": 0.0, "Hf": 0.01, "Gd": 0.01, "Ti": 0.87}, "threshold_shift_V": -1.337, "largest_force_left_eV_per_angstrom": 0.242, "dopants": {"Gd": {"effective_coordination_number": 5.37, "oxygen_bond_angstrom": 2.295, "share_of_its_oxygens_on_Si": 0.55, "share_of_its_oxygens_on_Hf": 0.59}, "Ti": {"effective_coordination_number": 4.0, "oxygen_bond_angstrom": 1.852, "share_of_its_oxygens_on_Si": 0.38, "share_of_its_oxygens_on_Hf": 0.5}}, "Si_O_Si_bridges": 39, "oxygens_on_one_Si": 18, "O_O_bonds": 0}, "structure_from_the_learned_potentials": {"cell_angstrom": [10.5, 10.5, 29.0], "elements": "O Si O Si O O O Si Si Si Si O O O O O O O Si O O O O O O O O Si Si O O O Si Si Si Si O O O O O Si O Si Si O O Si O O O Si Si Si O O Si O O O O O O O O O O Si Si O O Si O O O O Hf O Hf O Hf O O O O O O O Hf O O O O Hf O Hf Hf Hf Hf Hf O O O O O O O O Hf Hf O O O O O O O O Hf Hf O O Hf O Hf O O Hf O Hf O Hf O O Hf O Hf O Hf Hf O Hf O O Gd O O O Gd O O Ti O O O O Ti Gd O Gd O Ti O O Ti O", "tags": "1110001101110111100011001101110100101100111100011110000000010000010000011221121111111212211212212211222212111121112221121222222221121121221211221111111111111111111111", "positions_angstrom": [[9.241, 5.787, 12.886], [2.188, 2.004, 13.813], [0.759, 1.703, 14.529], [8.991, 2.382, 6.456], [5.299, 9.043, 7.355], [9.316, 6.219, 5.37], [3.817, 9.158, 15.385], [8.601, 0.183, 11.63], [4.609, 7.704, 7.938], [1.624, 4.177, 11.57], [5.115, 1.664, 10.984], [7.84, 3.864, 12.036], [9.418, 9.768, 7.717], [9.877, 8.108, 17.326], [6.842, 5.572, 9.566], [6.308, 7.574, 15.111], [4.243, 5.29, 9.682], [3.86, 3.095, 8.243], [1.38, 1.75, 6.815], [6.755, 5.609, 5.362], [2.258, 3.045, 12.588], [4.992, 7.733, 9.529], [10.026, 8.776, 5.369], [5.055, 3.831, 6.104], [6.191, 2.362, 9.92], [8.494, 1.074, 10.255], [8.08, 2.36, 7.81], [5.489, 6.212, 10.084], [9.159, 4.682, 11.663], [8.208, 6.877, 19.596], [10.437, 7.407, 7.568], [10.162, 10.136, 11.926], [5.292, 5.45, 6.036], [2.692, 6.386, 6.387], [2.686, 0.914, 9.54], [8.342, 5.941, 8.996], [2.013, 5.618, 12.166], [9.293, 5.433, 10.179], [0.071, 2.704, 6.728], [8.96, 0.892, 5.751], [2.051, 4.105, 9.967], [5.842, 1.736, 16.546], [8.79, 6.608, 15.27], [0.832, 9.272, 11.101], [9.948, 10.167, 6.219], [8.339, 5.241, 7.555], [8.464, 3.611, 5.537], [7.41, 1.597, 9.13], [1.802, 10.368, 10.399], [1.534, 8.318, 12.17], [5.411, 1.022, 15.127], [4.161, 2.634, 6.721], [5.199, 0.071, 7.87], [8.218, 5.172, 5.936], [0.951, 0.298, 6.217], [2.693, 2.35, 6.049], [10.4, 7.28, 5.937], [2.547, 5.174, 7.48], [3.906, 0.121, 8.848], [10.457, 8.571, 9.912], [8.208, 7.57, 8.836], [5.4, 6.366, 7.403], [3.919, 6.022, 5.353], [6.625, 0.3, 8.578], [1.715, 1.569, 8.378], [3.542, 1.872, 10.552], [4.995, 1.237, 6.744], [9.597, 8.398, 8.567], [3.162, 4.442, 8.808], [3.12, 7.67, 7.281], [1.366, 6.71, 5.535], [9.576, 5.446, 14.473], [2.903, 0.576, 13.44], [1.83, 9.896, 23.643], [1.831, 6.399, 23.647], [5.542, 4.212, 14.454], [8.674, 3.43, 17.085], [1.828, 2.896, 23.644], [4.722, 7.659, 16.441], [1.253, 10.363, 16.571], [3.944, 4.338, 15.687], [0.185, 6.244, 19.914], [2.871, 1.406, 18.366], [2.195, 4.051, 17.074], [0.236, 10.036, 20.011], [4.235, 4.649, 21.634], [2.965, 2.558, 15.156], [9.484, 4.654, 21.632], [2.981, 8.147, 23.219], [8.288, 9.509, 19.296], [0.409, 2.833, 20.06], [9.488, 8.146, 21.634], [3.722, 6.288, 14.458], [2.977, 1.147, 23.216], [6.756, 1.149, 21.83], [1.863, 6.898, 13.706], [0.395, 9.897, 22.114], [5.646, 6.398, 22.118], [9.909, 8.255, 19.419], [8.971, 5.005, 19.565], [9.481, 1.153, 21.631], [1.51, 4.649, 21.829], [9.521, 9.901, 23.582], [9.519, 2.901, 23.583], [0.812, 8.404, 14.817], [9.523, 6.398, 23.589], [2.185, 6.971, 16.599], [0.68, 5.571, 14.6], [4.569, 1.11, 19.373], [1.699, 1.885, 16.856], [6.76, 4.65, 21.828], [4.274, 8.392, 18.257], [6.646, 8.063, 17.407], [7.349, 2.216, 16.15], [4.231, 1.148, 21.633], [7.082, 6.398, 23.646], [4.272, 9.899, 23.591], [5.333, 0.015, 10.885], [3.329, 7.625, 19.731], [8.227, 1.149, 23.215], [1.553, 8.05, 18.776], [4.272, 6.396, 23.587], [8.231, 8.148, 23.218], [1.515, 8.148, 21.828], [2.977, 4.646, 23.218], [7.079, 2.9, 23.645], [6.762, 8.147, 21.829], [5.642, 2.9, 22.117], [7.081, 9.897, 23.644], [9.811, 1.398, 19.487], [5.47, 6.663, 19.986], [5.643, 9.897, 22.118], [8.473, 9.538, 15.337], [4.688, 5.716, 16.952], [0.392, 2.899, 22.114], [10.068, 4.828, 17.857], [8.229, 4.649, 23.217], [1.506, 1.148, 21.827], [1.464, 5.689, 18.02], [0.394, 6.399, 22.118], [5.365, 2.81, 19.938], [6.687, 8.342, 19.349], [4.237, 8.154, 21.636], [4.269, 2.898, 23.586], [5.312, 4.715, 18.847], [0.037, 3.822, 11.666], [5.465, 9.867, 20.07], [8.442, 2.818, 19.147], [7.106, 2.655, 13.707], [3.035, 5.748, 19.263], [7.661, 9.336, 11.472], [1.097, 8.539, 16.685], [10.263, 2.006, 17.451], [4.976, 3.081, 16.951], [5.431, 2.038, 12.483], [5.235, 9.066, 13.035], [8.008, 8.034, 16.044], [5.8, 6.164, 13.641], [8.953, 4.046, 15.056], [10.207, 10.315, 14.329], [5.721, 6.795, 11.579], [4.397, 10.301, 14.171], [7.431, 4.744, 18.067], [5.734, 0.749, 17.795], [5.891, 8.931, 11.38], [8.383, 0.923, 13.038]]}, "structure_after_r2SCAN": {"cell_angstrom": [10.5, 10.5, 29.0], "elements": "O Si O Si O O O Si Si Si Si O O O O O O O Si O O O O O O O O Si Si O O O Si Si Si Si O O O O O Si O Si Si O O Si O O O Si Si Si O O Si O O O O O O O O O O Si Si O O Si O O O O Hf O Hf O Hf O O O O O O O Hf O O O O Hf O Hf Hf Hf Hf Hf O O O O O O O O Hf Hf O O O O O O O O Hf Hf O O Hf O Hf O O Hf O Hf O Hf O O Hf O Hf O Hf Hf O Hf O O Gd O O O Gd O O Ti O O O O Ti Gd O Gd O Ti O O Ti O", "tags": "1110001101110111100011001101110100101100111100011110000000010000010000011221121111111212211212212211222212111121112221121222222221121121221211221111111111111111111111", "positions_angstrom": [[9.179, 6.017, 12.748], [2.247, 2.36, 13.704], [0.812, 2.243, 14.452], [8.991, 2.382, 6.456], [5.299, 9.043, 7.355], [9.316, 6.219, 5.37], [3.799, 9.504, 15.135], [8.66, 0.216, 11.589], [4.609, 7.704, 7.938], [1.649, 4.422, 11.527], [5.12, 1.62, 10.939], [7.814, 4.069, 12.028], [9.418, 9.768, 7.717], [9.924, 8.468, 17.05], [6.851, 5.604, 9.6], [6.414, 7.896, 14.773], [4.278, 5.244, 9.718], [3.86, 3.095, 8.243], [1.38, 1.75, 6.815], [6.755, 5.609, 5.362], [2.419, 3.324, 12.448], [4.944, 7.703, 9.534], [10.026, 8.776, 5.369], [5.055, 3.831, 6.104], [6.238, 2.371, 9.959], [8.547, 1.054, 10.183], [8.08, 2.36, 7.81], [5.484, 6.227, 10.145], [9.184, 4.788, 11.624], [8.237, 7.32, 19.283], [10.437, 7.407, 7.568], [10.207, 10.18, 11.882], [5.292, 5.45, 6.036], [2.692, 6.386, 6.387], [2.698, 0.937, 9.522], [8.342, 5.941, 8.996], [2.009, 5.861, 12.111], [9.349, 5.436, 10.116], [0.071, 2.704, 6.728], [8.96, 0.892, 5.751], [1.993, 4.22, 9.921], [5.903, 2.085, 16.432], [8.738, 6.881, 14.998], [0.864, 9.317, 11.06], [9.948, 10.167, 6.219], [8.339, 5.241, 7.555], [8.464, 3.611, 5.537], [7.424, 1.589, 9.118], [1.789, 10.423, 10.35], [1.678, 8.444, 12.091], [5.463, 1.342, 15.032], [4.161, 2.634, 6.721], [5.199, 0.071, 7.87], [8.218, 5.172, 5.936], [0.951, 0.298, 6.217], [2.693, 2.35, 6.049], [10.4, 7.28, 5.937], [2.547, 5.174, 7.48], [3.906, 0.121, 8.848], [10.468, 8.575, 9.904], [8.208, 7.57, 8.836], [5.4, 6.366, 7.403], [3.919, 6.022, 5.353], [6.625, 0.3, 8.578], [1.715, 1.569, 8.378], [3.562, 1.899, 10.519], [4.995, 1.237, 6.744], [9.597, 8.398, 8.567], [3.162, 4.442, 8.808], [3.12, 7.67, 7.281], [1.366, 6.71, 5.535], [9.651, 5.725, 14.338], [2.739, 0.841, 13.35], [1.857, 10.331, 23.333], [1.858, 6.833, 23.337], [5.723, 4.468, 14.265], [8.714, 3.794, 16.903], [1.855, 3.33, 23.333], [4.782, 7.927, 16.002], [1.266, 10.766, 16.259], [4.109, 4.715, 15.417], [0.217, 6.687, 19.606], [2.905, 1.768, 18.095], [2.259, 4.434, 16.812], [0.284, 10.445, 19.703], [4.262, 5.083, 21.324], [3.132, 2.878, 14.978], [9.511, 5.089, 21.322], [3.008, 8.582, 22.909], [8.328, 9.935, 18.982], [0.488, 3.232, 19.766], [9.515, 8.581, 21.324], [3.836, 6.566, 14.347], [3.004, 1.581, 22.906], [6.782, 1.584, 21.52], [1.997, 7.167, 13.689], [0.422, 10.331, 21.804], [5.672, 6.833, 21.808], [9.941, 8.677, 19.127], [9.016, 5.454, 19.277], [9.508, 1.588, 21.321], [1.537, 5.083, 21.519], [9.548, 10.335, 23.272], [9.546, 3.336, 23.273], [0.85, 8.707, 14.61], [9.55, 6.833, 23.279], [2.215, 7.298, 16.237], [0.722, 5.845, 14.479], [4.568, 1.511, 19.147], [1.743, 2.36, 16.631], [6.786, 5.084, 21.518], [4.313, 8.715, 17.824], [6.692, 8.462, 17.087], [7.424, 2.512, 16.006], [4.258, 1.582, 21.323], [7.109, 6.832, 23.336], [4.299, 10.334, 23.281], [5.391, 0.015, 10.724], [3.448, 8.071, 19.377], [8.253, 1.583, 22.905], [1.612, 8.445, 18.425], [4.299, 6.83, 23.277], [8.258, 8.582, 22.907], [1.542, 8.582, 21.517], [3.004, 5.08, 22.907], [7.106, 3.335, 23.334], [6.789, 8.581, 21.519], [5.668, 3.334, 21.807], [7.108, 10.332, 23.334], [9.869, 1.807, 19.22], [5.492, 7.14, 19.689], [5.67, 10.332, 21.808], [8.549, 9.957, 15.175], [4.801, 6.054, 16.703], [0.419, 3.333, 21.804], [10.127, 5.211, 17.584], [8.256, 5.083, 22.907], [1.533, 1.582, 21.517], [1.513, 6.088, 17.726], [0.421, 6.834, 21.808], [5.402, 3.191, 19.681], [6.733, 8.782, 19.024], [4.264, 8.588, 21.326], [4.296, 3.332, 23.276], [5.332, 5.126, 18.642], [0.078, 3.99, 11.749], [5.414, 10.219, 19.774], [8.517, 3.251, 18.928], [7.088, 2.686, 13.654], [3.077, 6.196, 18.949], [7.704, 9.383, 11.532], [1.186, 8.932, 16.47], [10.301, 2.394, 17.21], [5.064, 3.444, 16.782], [5.351, 1.87, 12.497], [5.215, 9.397, 12.966], [8.06, 8.427, 15.816], [6.803, 6.177, 13.518], [8.938, 4.358, 14.862], [10.387, 10.709, 14.242], [5.809, 6.864, 11.621], [4.385, 10.728, 13.984], [7.5, 5.148, 17.819], [5.817, 1.094, 17.667], [5.91, 8.981, 11.423], [8.492, 1.116, 12.899]]}, "run_times": ["melt and quench of 2 cells with the learned potential PET-MAD, 64 runs (166 atoms): 3,699 to 5,642 s each on 4 vCPUs (AMD EPYC).", "r²SCAN relaxation in VASP, 128 runs (166 atoms): 1,316 to 18,866 s each on 16 vCPUs (AMD EPYC, Intel Xeon).", "HSE06 single point in VASP, 4 runs (166 atoms): 1,279 to 2,992 s each on 16 vCPUs (AMD EPYC, Intel Xeon)."]}